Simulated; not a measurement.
{"material": "Ti₃Rh₅ on Ge(110)", "family": "metallic compounds on silicon and germanium", "design": {"semiconductor": "Ge", "face": "(110)", "contact": "Ti3Rh5"}, "name": "Ti₃Rh₅ on Ge(110)", "semiconductor": "Ge", "semiconductor_face": "(110)", "contact": "Ti3Rh5", "contact_structure": "relaxed from COD 1523696", "contact_space_group": "Pbam", "spin": "none, so any magnetic order is left out", "terminating_element": null, "segregated_element": null, "method": "Periodic cells of alternating semiconductor and contact, each with two interfaces and its own orientation of the contact, which takes the strain. The learned potential PET-MAD chose each cell's endings and arrangement. Our DFT code then relaxed all but the semiconductor's middle in r²SCAN (PAW, 480 eV). A barrier joins r²SCAN's Fermi level to the bulk's HSE06 band edges through the electrostatic potential in that middle, with spin–orbit coupling in the valence edge. It and the interface energy are means of the cell's two interfaces. The interface energy is against the bulk semiconductor and the strained contact, whose strain energy is the learned potential's, at the chemical potentials given, which are in the middle of any range that is left free, and against the pure element for any added atoms. That with no reservoir has each cell at the potentials that favour it least, of those that the two crystals allow. A relaxation has settled once its forces are under 0.12 eV/Å and the next step promises under 0.03 eV, or once they are under 0.35 eV/Å and two steps have gained under 0.03 eV.", "check_against_measurements": {"summary": "This method failed its comparison with measurements on such contacts. Against published barriers of 12 compound contacts on Si and Ge, half of them sputtered nitrides and most with one reading, it was 0.30 eV off (root mean square). The difference between two contacts was 0.36 eV off, which is worse than the 0.26 eV of predicting none, and had the right sign in only 7 of 18 pairs that differ by 0.2 eV or more. Three of the nitrides, including the worst miss, had an amorphous layer at the interface, which the calculation lacks, but it fails without them too. SiGe and interface energies are unchecked. So these values are this method's, and aren't known to be a real contact's.", "properties": {}}, "known_limit": "In the comparison with measurements, six of the seven contacts on Ge whose electron barriers were calculated under 0.35 eV measure 0.49 to 0.60 eV. So a low calculated electron barrier on Ge, or a high one for holes, is probably not a real contact's.", "notes": ["every interface is clean and at 0 K; the search lets the outer 3 to 4 Å of each crystal mix, which for a reactive metal can take up most or all of the contact, as that may be only 11 Å thick", "the search is short and can miss the lowest arrangement, and the barriers have no image lowering or band bending", "the k-mesh is shifted to leave out the zone's centre, so states at a band's very edge aren't sampled; a negative barrier means that the Fermi level lies in the band, and its size is rough", "VASP supplied the band edges' small steps from the k-mesh to the true extrema, and the spin–orbit shift"], "caution": "Some of these results are doubtful; see the notes after them.", "electron_barrier_eV": 0.54, "hole_barrier_eV": 0.11, "hse06_band_gap_eV": 0.65, "interface_energy_J_per_m2": 0.49, "interface_energy_with_no_reservoir_J_per_m2": 0.82, "values_are": "means over the cells", "cells_without_a_result": 0, "barrier_standard_error_eV": 0.08, "barrier_standard_error_is": "from the difference between a cell's two interfaces", "chemical_potentials_against_the_elements_eV": {"Ge": 0.0, "Ti": -1.12, "Rh": -0.67}, "cells": [{"contact_face": "(010)", "contact_strains_percent": [7.0, -3.4], "area_angstrom2": 91.1, "formula": "Ge103Rh58Ti31", "electron_barrier_eV": 0.69, "hole_barrier_eV": -0.04, "interface_energy_J_per_m2": 0.41, "rough_electron_barriers_at_the_semiconductors_upper_and_lower_faces_from_the_field_in_its_middle_eV": [0.64, 0.75], "k_mesh": [4, 2, 1], "largest_force_eV_per_angstrom": 0.065, "relaxation_settled": true, "thickest_mixed_layer_angstrom": 2.1, "contact_atoms": 89, "contact_atoms_over_3.6_angstrom_from_the_semiconductors": 46, "structure_from_the_learned_potential": {"lattice_angstrom": [[4.013, 5.676, 0.0], [-12.04, 5.676, 0.0], [-0.038, -1.606, 39.435]], "species": ["Rh", "Ti", "Ti", "Ti", "Rh", "Rh", "Ti", "Rh", "Rh", "Rh", "Rh", "Rh", "Ti", "Ge", "Ti", "Ti", "Ge", "Ge", "Ge", "Rh", "Rh", "Rh", "Rh", "Ge", "Ge", "Ge", "Rh", "Ge", "Ge", "Ge", "Ge", "Ge", "Ge", "Ge", "Ge", "Ge", "Ge", "Ge", "Ge", "Ge", "Ge", "Ge", "Ge", "Ge", "Ge", "Ge", "Ge", "Ge", "Ge", "Ge", "Ge", "Ge", "Ge", "Ge", "Ge", "Ge", "Ge", "Ge", "Ge", "Ge", "Ge", "Ge", "Ge", "Ge", "Ge", "Ge", "Ge", "Ge", "Ge", "Ge", "Ge", "Ge", "Ge", "Ge", "Ge", "Ge", "Ge", "Ge", "Ge", "Ge", "Ge", "Ge", "Ge", "Ge", "Ge", "Ge", "Ge", "Ge", "Ge", "Ge", "Ge", "Ge", "Ge", "Ge", "Ge", "Ge", "Ge", "Ge", "Ge", "Ge", "Ge", "Ge", "Ge", "Ge", "Ge", "Ge", "Ge", "Ge", "Ge", "Ge", "Ge", "Ge", "Ge", "Ge", "Ge", "Ge", "Ge", "Ge", "Ge", "Rh", "Ge", "Rh", "Rh", "Rh", "Ge", "Ge", "Ge", "Rh", "Ti", "Rh", "Ti", "Ti", "Rh", "Rh", "Rh", "Ti", "Rh", "Rh", "Rh", "Rh", "Ti", "Ti", "Ti", "Ti", "Rh", "Rh", "Rh", "Rh", "Rh", "Rh", "Rh", "Rh", "Ti", "Ti", "Ti", "Ti", "Rh", "Rh", "Rh", "Rh", "Ti", "Ti", "Ti", "Ti", "Rh", "Rh", "Rh", "Rh", "Rh", "Rh", "Rh", "Rh", "Ti", "Ti", "Ti", "Ti", "Rh", "Rh", "Rh", "Rh", "Rh", "Rh", "Rh", "Rh", "Ti", "Ti", "Ti", "Ti", "Rh", "Rh", "Rh", "Rh"], "cartesian_positions_angstrom": [[-6.916, 8.054, -15.311], [-9.447, 7.247, -15.335], [-3.448, 4.456, -15.292], [1.588, 5.858, -15.289], [-0.877, 5.175, -15.268], [0.101, 0.856, -15.291], [-4.364, 8.703, -15.056], [-5.897, 3.665, -15.11], [-1.983, 2.666, -14.198], [-7.944, 5.562, -14.136], [-9.112, 9.702, -14.156], [-3.011, 6.803, -13.978], [-6.532, 10.262, -13.909], [-5.456, 5.865, -13.86], [-0.562, 7.423, -13.864], [0.405, 3.122, -13.87], [-7.965, 7.762, -12.951], [-1.715, 4.905, -12.913], [-0.733, 0.566, -12.91], [-10.299, 6.901, -12.827], [-5.623, 8.013, -12.67], [-4.04, 4.11, -12.665], [0.656, 5.269, -12.542], [-2.283, 8.508, -12.098], [-8.32, 4.3, -12.028], [-2.753, 2.079, -11.884], [-7.649, 9.969, -11.733], [2.069, 3.518, -11.55], [-4.058, 5.452, -10.376], [-5.939, 7.116, -10.325], [-0.018, 5.691, -10.125], [-2.124, 7.031, -10.068], [-10.006, 7.138, -10.023], [-7.989, 5.712, -10.022], [0.032, 0.077, -9.854], [-2.022, 1.409, -9.698], [-5.973, 8.42, -8.139], [-4.091, 4.32, -8.121], [-2.028, 8.472, -8.06], [-0.0, 4.282, -8.065], [-8.028, 4.25, -8.038], [2.027, 2.884, -7.998], [-7.95, 9.886, -7.974], [-2.058, 2.974, -7.9], [-6.02, 7.095, -6.02], [-2.007, 7.095, -6.02], [-10.033, 7.095, -6.02], [-2.007, 1.419, -6.02], [-8.027, 5.676, -6.02], [-4.013, 5.676, -6.02], [0.0, 0.0, -6.02], [0.0, 5.676, -6.02], [-8.027, 4.257, -4.013], [-4.013, 4.257, -4.013], [-8.027, 9.932, -4.013], [0.0, 4.257, -4.013], [-6.02, 8.514, -4.013], [-6.02, 2.838, -4.013], [2.007, 2.838, -4.013], [-2.007, 2.838, -4.013], [-6.02, 7.095, -2.007], [-2.007, 7.095, -2.007], [-10.033, 7.095, -2.007], [-2.007, 1.419, -2.007], [-8.027, 5.676, -2.007], [-4.013, 5.676, -2.007], [0.0, 0.0, -2.007], [0.0, 5.676, -2.007], [-8.027, 4.257, 0.0], [-4.013, 4.257, 0.0], [-8.027, 9.932, 0.0], [0.0, 4.257, 0.0], [-6.02, 8.514, 0.0], [-6.02, 2.838, 0.0], [2.007, 2.838, 0.0], [-2.007, 2.838, 0.0], [-6.02, 7.095, 2.007], [-2.007, 7.095, 2.007], [-10.033, 7.095, 2.007], [-2.007, 1.419, 2.007], [-8.027, 5.676, 2.007], [-4.013, 5.676, 2.007], [0.0, 0.0, 2.007], [0.0, 5.676, 2.007], [-8.027, 4.257, 4.013], [-4.013, 4.257, 4.013], [-8.027, 9.932, 4.013], [0.0, 4.257, 4.013], [-6.02, 8.514, 4.013], [-6.02, 2.838, 4.013], [2.007, 2.838, 4.013], [-2.007, 2.838, 4.013], [-6.02, 7.095, 6.02], [-2.007, 7.095, 6.02], [-10.033, 7.095, 6.02], [-2.007, 1.419, 6.02], [-8.027, 5.676, 6.02], [-4.013, 5.676, 6.02], [0.0, 0.0, 6.02], [0.0, 5.676, 6.02], [0.014, 4.13, 7.908], [-7.97, 9.844, 7.93], [-2.093, 2.885, 7.969], [-6.048, 2.869, 7.997], [-9.983, 8.455, 8.087], [-4.074, 4.352, 8.146], [-8.021, 4.334, 8.126], [-5.949, 8.457, 8.165], [-0.025, 0.174, 9.643], [-0.003, 5.554, 9.846], [-2.042, 6.949, 9.852], [-2.12, 1.442, 9.928], [-9.979, 7.134, 10.244], [-7.879, 5.676, 10.268], [-4.128, 5.645, 10.389], [-5.985, 7.365, 10.495], [-0.08, 3.818, 11.617], [-4.994, 2.45, 11.673], [-7.201, 10.713, 11.702], [-2.503, 3.023, 11.763], [-7.442, 4.266, 12.497], [1.239, 1.967, 12.645], [-6.019, 8.833, 12.677], [-4.836, 4.633, 12.761], [-2.338, 5.374, 12.852], [-1.322, 1.214, 12.918], [-8.352, 8.166, 12.876], [0.074, 6.126, 12.949], [-4.488, 7.093, 13.753], [-2.03, 7.817, 13.935], [-9.437, 5.646, 13.883], [1.637, 4.257, 13.954], [-7.97, 10.705, 13.995], [-0.853, 3.582, 14.047], [-6.962, 6.329, 14.001], [-3.445, 2.834, 14.116], [-4.191, 9.373, 14.945], [-3.214, 5.198, 15.142], [-9.24, 7.912, 15.14], [1.846, 6.531, 15.204], [-5.77, 4.461, 15.388], [-0.746, 5.936, 15.42], [-6.745, 8.707, 15.373], [0.288, 1.647, 15.452], [-10.173, 5.409, 16.233], [0.862, 4.029, 16.294], [-4.172, 2.618, 16.384], [-5.167, 6.896, 16.201], [3.374, 4.712, 16.741], [-1.656, 3.334, 16.749], [-2.674, 7.586, 16.726], [-7.669, 6.133, 16.71], [-9.222, 8.026, 17.66], [1.807, 6.618, 17.692], [-3.219, 5.201, 17.676], [-4.229, 9.439, 17.566], [-6.598, 8.72, 17.956], [0.429, 1.635, 17.98], [-0.587, 5.906, 18.003], [-5.602, 4.482, 17.971], [-7.958, 10.624, 19.068], [-0.945, 3.545, 19.081], [-1.966, 7.806, 19.089], [-6.959, 6.366, 19.059], [1.561, 4.247, 19.084], [-3.467, 2.839, 19.119], [-4.459, 7.086, 19.081], [-9.468, 5.649, 19.054], [-8.328, 8.271, 20.168], [-1.315, 1.177, 20.17], [-2.316, 5.449, 20.201], [-7.325, 4.012, 20.182], [-5.696, 8.974, 20.503], [1.32, 1.872, 20.505], [0.294, 6.14, 20.526], [-4.708, 4.723, 20.551], [-7.252, 10.839, 21.413], [-0.236, 3.745, 21.413], [-1.26, 8.017, 21.472], [-6.243, 6.6, 21.412], [2.265, 4.476, 21.844], [-2.752, 3.072, 21.856], [-3.758, 7.307, 21.95], [-8.754, 5.874, 21.81], [-8.192, 8.256, 22.713], [-1.189, 1.189, 22.686], [-2.211, 5.459, 22.772], [-7.164, 4.008, 22.736], [-5.746, 8.967, 23.113], [1.212, 1.909, 23.107], [0.213, 6.158, 23.127], [-4.771, 4.84, 23.146]]}, "structure_relaxed_in_r2scan": {"lattice_angstrom": [[4.013, 5.676, 0.0], [-12.04, 5.676, 0.0], [-0.069, -1.643, 39.389]], "species": ["Rh", "Ti", "Ti", "Ti", "Rh", "Rh", "Ti", "Rh", "Rh", "Rh", "Rh", "Rh", "Ti", "Ge", "Ti", "Ti", "Ge", "Ge", "Ge", "Rh", "Rh", "Rh", "Rh", "Ge", "Ge", "Ge", "Rh", "Ge", "Ge", "Ge", "Ge", "Ge", "Ge", "Ge", "Ge", "Ge", "Ge", "Ge", "Ge", "Ge", "Ge", "Ge", "Ge", "Ge", "Ge", "Ge", "Ge", "Ge", "Ge", "Ge", "Ge", "Ge", "Ge", "Ge", "Ge", "Ge", "Ge", "Ge", "Ge", "Ge", "Ge", "Ge", "Ge", "Ge", "Ge", "Ge", "Ge", "Ge", "Ge", "Ge", "Ge", "Ge", "Ge", "Ge", "Ge", "Ge", "Ge", "Ge", "Ge", "Ge", "Ge", "Ge", "Ge", "Ge", "Ge", "Ge", "Ge", "Ge", "Ge", "Ge", "Ge", "Ge", "Ge", "Ge", "Ge", "Ge", "Ge", "Ge", "Ge", "Ge", "Ge", "Ge", "Ge", "Ge", "Ge", "Ge", "Ge", "Ge", "Ge", "Ge", "Ge", "Ge", "Ge", "Ge", "Ge", "Ge", "Ge", "Ge", "Ge", "Rh", "Ge", "Rh", "Rh", "Rh", "Ge", "Ge", "Ge", "Rh", "Ti", "Rh", "Ti", "Ti", "Rh", "Rh", "Rh", "Ti", "Rh", "Rh", "Rh", "Rh", "Ti", "Ti", "Ti", "Ti", "Rh", "Rh", "Rh", "Rh", "Rh", "Rh", "Rh", "Rh", "Ti", "Ti", "Ti", "Ti", "Rh", "Rh", "Rh", "Rh", "Ti", "Ti", "Ti", "Ti", "Rh", "Rh", "Rh", "Rh", "Rh", "Rh", "Rh", "Rh", "Ti", "Ti", "Ti", "Ti", "Rh", "Rh", "Rh", "Rh", "Rh", "Rh", "Rh", "Rh", "Ti", "Ti", "Ti", "Ti", "Rh", "Rh", "Rh", "Rh"], "cartesian_positions_angstrom": [[-6.896, 8.056, -15.299], [-9.418, 7.276, -15.299], [-3.464, 4.475, -15.24], [1.583, 5.868, -15.294], [-0.882, 5.173, -15.249], [0.134, 0.892, -15.279], [-4.357, 8.722, -15.021], [-5.888, 3.702, -15.075], [-1.97, 2.639, -14.16], [-7.912, 5.598, -14.059], [-9.116, 9.715, -14.176], [-3.041, 6.821, -13.981], [-6.524, 10.29, -13.901], [-5.436, 5.877, -13.824], [-0.563, 7.432, -13.849], [0.423, 3.125, -13.822], [-8.0, 7.821, -12.92], [-1.726, 4.911, -12.894], [-0.746, 0.602, -12.928], [-10.289, 6.91, -12.738], [-5.678, 8.008, -12.644], [-4.007, 4.066, -12.626], [0.609, 5.313, -12.562], [-2.266, 8.528, -12.08], [-8.326, 4.264, -12.004], [-2.753, 2.086, -11.856], [-7.717, 10.054, -11.763], [2.034, 3.578, -11.53], [-4.053, 5.424, -10.374], [-5.932, 7.093, -10.308], [-0.008, 5.694, -10.108], [-2.123, 7.024, -10.068], [-10.014, 7.106, -10.037], [-7.991, 5.684, -10.006], [0.013, 0.057, -9.809], [-2.008, 1.406, -9.68], [-5.976, 8.411, -8.132], [-4.088, 4.313, -8.106], [-2.026, 8.47, -8.048], [-0.0, 4.276, -8.055], [-8.034, 4.239, -8.015], [2.021, 2.874, -8.008], [-7.958, 9.863, -7.942], [-2.055, 2.978, -7.883], [-6.02, 7.095, -6.02], [-2.007, 7.095, -6.02], [-10.033, 7.095, -6.02], [-2.007, 1.419, -6.02], [-8.027, 5.676, -6.02], [-4.013, 5.676, -6.02], [0.0, 0.0, -6.02], [0.0, 5.676, -6.02], [-8.027, 4.257, -4.013], [-4.013, 4.257, -4.013], [-8.027, 9.932, -4.013], [0.0, 4.257, -4.013], [-6.02, 8.514, -4.013], [-6.02, 2.838, -4.013], [2.007, 2.838, -4.013], [-2.007, 2.838, -4.013], [-6.02, 7.095, -2.007], [-2.007, 7.095, -2.007], [-10.033, 7.095, -2.007], [-2.007, 1.419, -2.007], [-8.027, 5.676, -2.007], [-4.013, 5.676, -2.007], [0.0, 0.0, -2.007], [0.0, 5.676, -2.007], [-8.027, 4.257, 0.0], [-4.013, 4.257, 0.0], [-8.027, 9.932, 0.0], [0.0, 4.257, 0.0], [-6.02, 8.514, 0.0], [-6.02, 2.838, 0.0], [2.007, 2.838, 0.0], [-2.007, 2.838, 0.0], [-6.02, 7.095, 2.007], [-2.007, 7.095, 2.007], [-10.033, 7.095, 2.007], [-2.007, 1.419, 2.007], [-8.027, 5.676, 2.007], [-4.013, 5.676, 2.007], [0.0, 0.0, 2.007], [0.0, 5.676, 2.007], [-8.027, 4.257, 4.013], [-4.013, 4.257, 4.013], [-8.027, 9.932, 4.013], [0.0, 4.257, 4.013], [-6.02, 8.514, 4.013], [-6.02, 2.838, 4.013], [2.007, 2.838, 4.013], [-2.007, 2.838, 4.013], [-6.02, 7.095, 6.02], [-2.007, 7.095, 6.02], [-10.033, 7.095, 6.02], [-2.007, 1.419, 6.02], [-8.027, 5.676, 6.02], [-4.013, 5.676, 6.02], [0.0, 0.0, 6.02], [0.0, 5.676, 6.02], [0.009, 4.142, 7.918], [-7.975, 9.85, 7.927], [-2.085, 2.893, 7.956], [-6.05, 2.873, 7.981], [-9.985, 8.472, 8.064], [-4.07, 4.346, 8.131], [-8.028, 4.335, 8.109], [-5.953, 8.465, 8.155], [-0.042, 0.163, 9.66], [-0.011, 5.587, 9.86], [-2.063, 6.979, 9.864], [-2.115, 1.46, 9.925], [-9.993, 7.133, 10.204], [-7.869, 5.675, 10.254], [-4.146, 5.643, 10.36], [-5.999, 7.397, 10.488], [-0.067, 3.801, 11.61], [-4.985, 2.489, 11.665], [-7.166, 10.767, 11.719], [-2.483, 3.068, 11.726], [-7.373, 4.27, 12.487], [1.274, 1.936, 12.643], [-6.002, 8.844, 12.643], [-4.786, 4.688, 12.716], [-2.304, 5.403, 12.878], [-1.303, 1.23, 12.869], [-8.32, 8.17, 12.865], [0.096, 6.155, 12.889], [-4.439, 7.107, 13.737], [-1.981, 7.84, 13.95], [-9.393, 5.655, 13.843], [1.67, 4.263, 13.874], [-7.962, 10.668, 13.996], [-0.842, 3.588, 14.026], [-6.917, 6.339, 13.994], [-3.405, 2.847, 14.068], [-4.159, 9.381, 14.951], [-3.203, 5.175, 15.161], [-9.204, 7.923, 15.142], [1.864, 6.527, 15.164], [-5.761, 4.457, 15.412], [-0.732, 5.923, 15.415], [-6.727, 8.716, 15.37], [0.292, 1.641, 15.433], [-10.135, 5.44, 16.188], [0.896, 4.059, 16.238], [-4.154, 2.625, 16.34], [-5.14, 6.909, 16.177], [3.411, 4.714, 16.718], [-1.63, 3.318, 16.72], [-2.657, 7.583, 16.71], [-7.642, 6.143, 16.695], [-9.221, 8.027, 17.636], [1.811, 6.605, 17.652], [-3.202, 5.194, 17.668], [-4.216, 9.43, 17.554], [-6.566, 8.723, 17.933], [0.454, 1.651, 17.949], [-0.57, 5.908, 17.981], [-5.582, 4.493, 17.949], [-7.963, 10.627, 19.039], [-0.95, 3.54, 19.06], [-1.958, 7.806, 19.073], [-6.967, 6.365, 19.048], [1.544, 4.251, 19.066], [-3.469, 2.838, 19.1], [-4.464, 7.089, 19.066], [-9.478, 5.647, 19.027], [-8.366, 8.269, 20.138], [-1.351, 1.167, 20.144], [-2.354, 5.449, 20.193], [-7.363, 4.003, 20.155], [-5.725, 8.972, 20.51], [1.296, 1.875, 20.506], [0.272, 6.141, 20.534], [-4.726, 4.722, 20.543], [-7.274, 10.834, 21.385], [-0.27, 3.751, 21.402], [-1.296, 8.012, 21.459], [-6.267, 6.584, 21.388], [2.242, 4.466, 21.827], [-2.782, 3.063, 21.853], [-3.797, 7.295, 21.954], [-8.777, 5.863, 21.804], [-8.228, 8.256, 22.669], [-1.235, 1.184, 22.648], [-2.251, 5.44, 22.742], [-7.193, 3.995, 22.701], [-5.797, 8.948, 23.096], [1.14, 1.855, 23.068], [0.148, 6.156, 23.112], [-4.822, 4.81, 23.106]]}}, {"contact_face": "(010)", "contact_strains_percent": [5.7, -2.3], "area_angstrom2": 68.3, "formula": "Ge75Rh41Ti21", "electron_barrier_eV": 0.52, "hole_barrier_eV": 0.13, "interface_energy_J_per_m2": 0.39, "rough_electron_barriers_at_the_semiconductors_upper_and_lower_faces_from_the_field_in_its_middle_eV": [0.6, 0.45], "k_mesh": [4, 4, 1], "largest_force_eV_per_angstrom": 0.108, "relaxation_settled": true, "thickest_mixed_layer_angstrom": 1.5, "contact_atoms": 62, "contact_atoms_over_3.6_angstrom_from_the_semiconductors": 31, "structure_from_the_learned_potential": {"lattice_angstrom": [[4.013, 5.676, 0.0], [-8.027, 5.676, 0.0], [0.255, 1.191, 37.708]], "species": ["Ti", "Ti", "Ti", "Rh", "Rh", "Rh", "Rh", "Ti", "Rh", "Ti", "Rh", "Ti", "Rh", "Ge", "Rh", "Ge", "Ge", "Rh", "Ge", "Ge", "Ge", "Ge", "Ge", "Ge", "Ge", "Ge", "Ge", "Ge", "Ge", "Ge", "Ge", "Ge", "Ge", "Ge", "Ge", "Ge", "Ge", "Ge", "Ge", "Ge", "Ge", "Ge", "Ge", "Ge", "Ge", "Ge", "Ge", "Ge", "Ge", "Ge", "Ge", "Ge", "Ge", "Ge", "Ge", "Ge", "Ge", "Ge", "Ge", "Ge", "Ge", "Ge", "Ge", "Ge", "Ge", "Ge", "Ge", "Ge", "Ge", "Ge", "Ge", "Ge", "Ge", "Ge", "Ge", "Ge", "Ge", "Ge", "Ge", "Ge", "Ge", "Ge", "Ge", "Ge", "Rh", "Ge", "Ge", "Rh", "Ge", "Rh", "Ge", "Ge", "Ge", "Rh", "Rh", "Rh", "Rh", "Rh", "Ti", "Ti", "Ti", "Rh", "Rh", "Rh", "Ti", "Ti", "Ti", "Rh", "Rh", "Rh", "Rh", "Rh", "Rh", "Ti", "Ti", "Ti", "Rh", "Rh", "Rh", "Ti", "Ti", "Ti", "Rh", "Rh", "Rh", "Rh", "Rh", "Rh", "Ti", "Ti", "Ti", "Rh", "Rh", "Rh", "Rh", "Rh", "Rh"], "cartesian_positions_angstrom": [[1.541, 4.18, -14.551], [0.305, 8.048, -14.481], [-5.144, 5.862, -14.457], [-1.139, 3.279, -14.183], [-2.722, 6.906, -14.14], [-3.768, 10.594, -14.068], [1.737, 6.332, -13.199], [0.332, 1.529, -13.099], [-5.132, 8.145, -13.073], [-0.948, 5.638, -12.932], [-3.423, 4.503, -12.817], [-2.155, 8.926, -12.823], [0.668, 3.886, -11.964], [3.069, 4.636, -11.936], [-5.931, 5.721, -11.812], [-1.713, 2.948, -11.826], [-3.641, 6.714, -11.754], [-0.046, 7.724, -11.631], [-4.559, 4.188, -10.566], [-6.34, 7.825, -10.557], [0.115, 5.517, -10.179], [-1.887, 7.12, -10.064], [-7.884, 5.672, -10.024], [-1.954, 1.418, -9.849], [-4.013, 4.25, -8.108], [-5.997, 8.504, -8.129], [0.033, 4.288, -8.012], [-3.972, 9.922, -8.024], [-1.994, 8.482, -7.998], [-1.985, 2.901, -7.941], [-2.007, 7.095, -6.02], [-6.02, 7.095, -6.02], [2.007, 7.095, -6.02], [-4.013, 5.676, -6.02], [-8.027, 5.676, -6.02], [0.0, 5.676, -6.02], [-4.013, 4.257, -4.013], [-4.013, 9.932, -4.013], [0.0, 4.257, -4.013], [-2.007, 8.514, -4.013], [-6.02, 8.514, -4.013], [-2.007, 2.838, -4.013], [-2.007, 7.095, -2.007], [-6.02, 7.095, -2.007], [2.007, 7.095, -2.007], [-4.013, 5.676, -2.007], [-8.027, 5.676, -2.007], [0.0, 5.676, -2.007], [-4.013, 4.257, 0.0], [-4.013, 9.932, 0.0], [0.0, 4.257, 0.0], [-2.007, 8.514, 0.0], [-6.02, 8.514, 0.0], [-2.007, 2.838, 0.0], [-2.007, 7.095, 2.007], [-6.02, 7.095, 2.007], [2.007, 7.095, 2.007], [-4.013, 5.676, 2.007], [-8.027, 5.676, 2.007], [0.0, 5.676, 2.007], [-4.013, 4.257, 4.013], [-4.013, 9.932, 4.013], [0.0, 4.257, 4.013], [-2.007, 8.514, 4.013], [-6.02, 8.514, 4.013], [-2.007, 2.838, 4.013], [-2.007, 7.095, 6.02], [-6.02, 7.095, 6.02], [2.007, 7.095, 6.02], [-4.013, 5.676, 6.02], [-8.027, 5.676, 6.02], [0.0, 5.676, 6.02], [-4.051, 9.901, 7.97], [1.993, 2.778, 7.999], [-3.968, 4.335, 8.058], [-1.973, 8.612, 8.052], [0.002, 4.203, 8.06], [-2.039, 2.811, 8.066], [-3.956, 5.943, 9.928], [3.937, 5.641, 9.955], [-6.132, 7.168, 10.106], [1.816, 7.072, 10.093], [-2.137, 7.631, 10.323], [0.462, 4.836, 10.423], [-0.314, 6.752, 11.725], [-4.087, 9.719, 11.845], [-2.632, 5.42, 11.933], [1.446, 3.115, 11.931], [-0.976, 2.292, 12.01], [-2.71, 7.93, 12.893], [-4.126, 3.202, 13.006], [-5.226, 7.055, 13.188], [1.466, 5.308, 13.198], [-0.956, 4.356, 13.317], [0.23, 0.546, 13.353], [-2.276, 1.872, 14.132], [-3.602, 5.455, 14.183], [-4.848, 9.357, 14.25], [-6.212, 4.47, 14.31], [-0.929, 6.633, 14.417], [0.576, 2.748, 14.553], [-0.428, 8.802, 15.523], [-5.868, 6.764, 15.552], [0.807, 5.047, 15.556], [3.379, 5.891, 15.835], [-1.946, 3.994, 15.842], [-3.383, 7.712, 15.822], [-2.666, 10.059, 16.76], [0.028, 2.56, 16.885], [-1.339, 6.388, 16.821], [-5.319, 9.179, 17.062], [1.406, 7.313, 17.054], [-3.961, 5.408, 17.074], [-5.938, 6.826, 18.105], [0.753, 4.957, 18.101], [-0.595, 8.731, 18.09], [-3.106, 7.841, 18.43], [3.613, 5.935, 18.423], [-1.739, 4.083, 18.432], [-4.743, 9.381, 19.531], [-2.036, 1.837, 19.504], [-3.394, 5.613, 19.538], [0.607, 2.763, 19.595], [-0.716, 6.574, 19.558], [-6.071, 4.646, 19.54], [-5.028, 7.137, 20.642], [1.656, 5.287, 20.612], [-3.67, 3.386, 20.609], [-2.184, 8.166, 20.983], [-7.527, 6.233, 21.01], [-0.833, 4.43, 20.987], [-4.128, 9.617, 21.945], [-1.347, 2.081, 21.906], [-2.811, 5.815, 22.001], [1.298, 2.969, 22.311], [-0.114, 6.899, 22.333], [-5.464, 4.773, 22.326]]}, "structure_relaxed_in_r2scan": {"lattice_angstrom": [[4.013, 5.676, 0.0], [-8.027, 5.676, 0.0], [0.229, 1.168, 37.713]], "species": ["Ti", "Ti", "Ti", "Rh", "Rh", "Rh", "Rh", "Ti", "Rh", "Ti", "Rh", "Ti", "Rh", "Ge", "Rh", "Ge", "Ge", "Rh", "Ge", "Ge", "Ge", "Ge", "Ge", "Ge", "Ge", "Ge", "Ge", "Ge", "Ge", "Ge", "Ge", "Ge", "Ge", "Ge", "Ge", "Ge", "Ge", "Ge", "Ge", "Ge", "Ge", "Ge", "Ge", "Ge", "Ge", "Ge", "Ge", "Ge", "Ge", "Ge", "Ge", "Ge", "Ge", "Ge", "Ge", "Ge", "Ge", "Ge", "Ge", "Ge", "Ge", "Ge", "Ge", "Ge", "Ge", "Ge", "Ge", "Ge", "Ge", "Ge", "Ge", "Ge", "Ge", "Ge", "Ge", "Ge", "Ge", "Ge", "Ge", "Ge", "Ge", "Ge", "Ge", "Ge", "Rh", "Ge", "Ge", "Rh", "Ge", "Rh", "Ge", "Ge", "Ge", "Rh", "Rh", "Rh", "Rh", "Rh", "Ti", "Ti", "Ti", "Rh", "Rh", "Rh", "Ti", "Ti", "Ti", "Rh", "Rh", "Rh", "Rh", "Rh", "Rh", "Ti", "Ti", "Ti", "Rh", "Rh", "Rh", "Ti", "Ti", "Ti", "Rh", "Rh", "Rh", "Rh", "Rh", "Rh", "Ti", "Ti", "Ti", "Rh", "Rh", "Rh", "Rh", "Rh", "Rh"], "cartesian_positions_angstrom": [[1.518, 4.181, -14.522], [0.272, 8.027, -14.475], [-5.187, 5.85, -14.442], [-1.214, 3.272, -14.19], [-2.801, 6.9, -14.158], [-3.802, 10.559, -14.078], [1.742, 6.335, -13.19], [0.306, 1.517, -13.1], [-5.121, 8.155, -13.047], [-0.982, 5.635, -12.932], [-3.463, 4.502, -12.782], [-2.128, 8.886, -12.779], [0.684, 3.884, -11.976], [3.072, 4.656, -11.901], [-5.946, 5.703, -11.823], [-1.683, 2.992, -11.772], [-3.65, 6.729, -11.696], [-0.05, 7.722, -11.651], [-4.566, 4.184, -10.534], [-6.327, 7.806, -10.553], [0.179, 5.535, -10.202], [-1.899, 7.125, -10.039], [-7.864, 5.685, -10.007], [-1.911, 1.445, -9.84], [-4.021, 4.231, -8.079], [-6.003, 8.5, -8.126], [0.028, 4.303, -8.026], [-3.981, 9.926, -8.014], [-2.006, 8.492, -7.978], [-1.978, 2.905, -7.927], [-2.007, 7.095, -6.02], [-6.02, 7.095, -6.02], [2.007, 7.095, -6.02], [-4.013, 5.676, -6.02], [-8.027, 5.676, -6.02], [0.0, 5.676, -6.02], [-4.013, 4.257, -4.013], [-4.013, 9.932, -4.013], [0.0, 4.257, -4.013], [-2.007, 8.514, -4.013], [-6.02, 8.514, -4.013], [-2.007, 2.838, -4.013], [-2.007, 7.095, -2.007], [-6.02, 7.095, -2.007], [2.007, 7.095, -2.007], [-4.013, 5.676, -2.007], [-8.027, 5.676, -2.007], [0.0, 5.676, -2.007], [-4.013, 4.257, 0.0], [-4.013, 9.932, 0.0], [0.0, 4.257, 0.0], [-2.007, 8.514, 0.0], [-6.02, 8.514, 0.0], [-2.007, 2.838, 0.0], [-2.007, 7.095, 2.007], [-6.02, 7.095, 2.007], [2.007, 7.095, 2.007], [-4.013, 5.676, 2.007], [-8.027, 5.676, 2.007], [0.0, 5.676, 2.007], [-4.013, 4.257, 4.013], [-4.013, 9.932, 4.013], [0.0, 4.257, 4.013], [-2.007, 8.514, 4.013], [-6.02, 8.514, 4.013], [-2.007, 2.838, 4.013], [-2.007, 7.095, 6.02], [-6.02, 7.095, 6.02], [2.007, 7.095, 6.02], [-4.013, 5.676, 6.02], [-8.027, 5.676, 6.02], [0.0, 5.676, 6.02], [-4.062, 9.909, 7.961], [2.006, 2.768, 8.002], [-3.969, 4.34, 8.041], [-1.976, 8.628, 8.038], [0.012, 4.198, 8.043], [-2.046, 2.814, 8.053], [-3.946, 5.949, 9.907], [3.909, 5.643, 9.948], [-6.137, 7.171, 10.118], [1.791, 7.111, 10.105], [-2.204, 7.715, 10.328], [0.495, 4.836, 10.413], [-0.334, 6.755, 11.683], [-4.082, 9.681, 11.808], [-2.56, 5.446, 11.886], [1.438, 3.117, 11.931], [-0.972, 2.314, 12.0], [-2.704, 7.91, 12.923], [-4.143, 3.188, 13.01], [-5.239, 7.017, 13.168], [1.485, 5.323, 13.202], [-0.954, 4.344, 13.354], [0.226, 0.542, 13.34], [-2.268, 1.895, 14.116], [-3.613, 5.405, 14.104], [-4.861, 9.344, 14.203], [-6.209, 4.483, 14.301], [-0.893, 6.62, 14.417], [0.613, 2.723, 14.513], [-0.38, 8.832, 15.547], [-5.797, 6.773, 15.578], [0.855, 5.037, 15.568], [3.425, 5.877, 15.838], [-1.876, 4.001, 15.851], [-3.332, 7.732, 15.805], [-2.595, 10.095, 16.764], [0.114, 2.562, 16.89], [-1.275, 6.415, 16.829], [-5.241, 9.211, 17.024], [1.458, 7.318, 17.023], [-3.888, 5.43, 17.021], [-5.91, 6.837, 18.108], [0.787, 4.949, 18.096], [-0.552, 8.748, 18.091], [-3.072, 7.866, 18.4], [3.649, 5.938, 18.42], [-1.709, 4.091, 18.416], [-4.751, 9.365, 19.558], [-2.032, 1.826, 19.498], [-3.403, 5.61, 19.53], [0.607, 2.753, 19.609], [-0.723, 6.566, 19.548], [-6.065, 4.64, 19.544], [-5.086, 7.101, 20.677], [1.596, 5.257, 20.644], [-3.717, 3.352, 20.635], [-2.213, 8.14, 20.968], [-7.568, 6.201, 21.023], [-0.871, 4.409, 20.993], [-4.219, 9.573, 21.975], [-1.442, 2.04, 21.929], [-2.899, 5.774, 22.024], [1.195, 2.932, 22.31], [-0.2, 6.854, 22.321], [-5.545, 4.724, 22.322]]}}, {"contact_face": "(010)", "contact_strains_percent": [5.7, -2.3], "area_angstrom2": 45.6, "formula": "Ge47Rh34Ti20", "electron_barrier_eV": 0.5, "hole_barrier_eV": 0.15, "interface_energy_J_per_m2": 0.52, "rough_electron_barriers_at_the_semiconductors_upper_and_lower_faces_from_the_field_in_its_middle_eV": [0.79, 0.21], "k_mesh": [4, 4, 1], "largest_force_eV_per_angstrom": 0.1, "relaxation_settled": true, "thickest_mixed_layer_angstrom": 0.9, "contact_atoms": 54, "contact_atoms_over_3.6_angstrom_from_the_semiconductors": 36, "structure_from_the_learned_potential": {"lattice_angstrom": [[4.013, 5.676, 0.0], [-4.013, 5.676, 0.0], [1.985, -1.214, 40.406]], "species": ["Ti", "Ti", "Rh", "Rh", "Ti", "Ti", "Rh", "Rh", "Rh", "Rh", "Ti", "Ti", "Ge", "Ge", "Rh", "Ge", "Ge", "Ge", "Ge", "Ge", "Ge", "Ge", "Ge", "Ge", "Ge", "Ge", "Ge", "Ge", "Ge", "Ge", "Ge", "Ge", "Ge", "Ge", "Ge", "Ge", "Ge", "Ge", "Ge", "Ge", "Ge", "Ge", "Ge", "Ge", "Ge", "Ge", "Ge", "Ge", "Ge", "Ge", "Ge", "Ge", "Ge", "Ge", "Ge", "Ge", "Ge", "Ge", "Rh", "Ge", "Ge", "Rh", "Rh", "Ti", "Ti", "Rh", "Rh", "Rh", "Rh", "Ti", "Ti", "Rh", "Rh", "Ti", "Ti", "Rh", "Rh", "Rh", "Rh", "Ti", "Ti", "Rh", "Rh", "Rh", "Rh", "Ti", "Ti", "Rh", "Rh", "Ti", "Ti", "Rh", "Rh", "Rh", "Rh", "Ti", "Ti", "Rh", "Rh", "Rh", "Rh"], "cartesian_positions_angstrom": [[-0.032, 3.514, -15.462], [0.043, 9.19, -15.46], [-0.009, 6.537, -15.007], [0.018, 0.861, -15.004], [-2.004, 5.449, -14.044], [2.011, 5.495, -13.97], [2.008, 8.174, -13.962], [-2.001, 8.366, -13.963], [0.022, 10.059, -12.821], [-0.012, 4.378, -12.837], [0.208, 1.665, -12.486], [-0.198, 7.339, -12.49], [-1.997, 3.222, -11.691], [2.009, 3.789, -11.583], [-1.991, 5.609, -11.385], [0.213, 5.406, -10.337], [3.829, 5.414, -10.331], [2.016, 7.118, -10.044], [-2.037, 7.572, -10.088], [-0.003, 4.298, -8.076], [0.01, 9.969, -8.076], [-2.002, 2.842, -8.024], [2.009, 2.911, -7.918], [-2.007, 7.095, -6.02], [2.007, 7.095, -6.02], [-4.013, 5.676, -6.02], [0.0, 5.676, -6.02], [0.0, 9.932, -4.013], [0.0, 4.257, -4.013], [-2.007, 8.514, -4.013], [-2.007, 2.838, -4.013], [-2.007, 7.095, -2.007], [2.007, 7.095, -2.007], [-4.013, 5.676, -2.007], [0.0, 5.676, -2.007], [0.0, 9.932, 0.0], [0.0, 4.257, 0.0], [-2.007, 8.514, 0.0], [-2.007, 2.838, 0.0], [-2.007, 7.095, 2.007], [2.007, 7.095, 2.007], [-4.013, 5.676, 2.007], [0.0, 5.676, 2.007], [0.0, 9.932, 4.013], [0.0, 4.257, 4.013], [-2.007, 8.514, 4.013], [-2.007, 2.838, 4.013], [-2.007, 7.095, 6.02], [2.007, 7.095, 6.02], [-4.013, 5.676, 6.02], [0.0, 5.676, 6.02], [0.0, 9.793, 7.906], [-1.906, 2.856, 7.996], [1.908, 2.852, 8.003], [0.002, 4.488, 8.276], [-0.005, 11.25, 9.841], [2.002, 6.981, 9.937], [-2.01, 6.98, 9.948], [-0.001, 5.729, 10.463], [-0.02, 9.252, 11.291], [-0.025, 3.47, 11.253], [1.956, 8.16, 12.092], [-2.002, 8.171, 12.097], [1.995, 5.353, 12.415], [-2.028, 5.355, 12.413], [-0.019, 0.939, 13.407], [-0.022, 6.56, 13.388], [-0.018, 9.432, 13.73], [-0.022, 3.756, 13.708], [1.992, 8.006, 14.668], [-2.029, 8.005, 14.669], [1.984, 5.35, 15.005], [-2.021, 5.35, 15.006], [-0.019, 10.019, 16.172], [-0.019, 4.336, 16.16], [-0.018, 7.161, 16.116], [-0.018, 1.474, 16.13], [-2.025, 3.296, 17.22], [1.989, 3.296, 17.22], [-2.026, 6.342, 17.602], [1.988, 6.342, 17.602], [-0.016, 10.646, 18.58], [-0.016, 4.98, 18.558], [-0.018, 7.806, 18.848], [-0.018, 2.143, 18.855], [-2.041, 3.496, 19.81], [2.004, 3.496, 19.81], [-2.02, 6.134, 20.201], [1.988, 6.134, 20.2], [-0.018, 7.168, 21.281], [-0.018, 1.494, 21.276], [-0.017, 10.019, 21.322], [-0.016, 4.312, 21.266], [1.986, 8.188, 22.371], [-2.02, 8.188, 22.37], [-2.006, 5.164, 22.738], [1.972, 5.163, 22.738], [-0.018, 0.801, 23.701], [-0.018, 6.505, 23.721], [-0.017, 9.317, 24.07], [-0.018, 3.654, 23.982]]}, "structure_relaxed_in_r2scan": {"lattice_angstrom": [[4.013, 5.676, 0.0], [-4.013, 5.676, 0.0], [1.988, -1.232, 40.35]], "species": ["Ti", "Ti", "Rh", "Rh", "Ti", "Ti", "Rh", "Rh", "Rh", "Rh", "Ti", "Ti", "Ge", "Ge", "Rh", "Ge", "Ge", "Ge", "Ge", "Ge", "Ge", "Ge", "Ge", "Ge", "Ge", "Ge", "Ge", "Ge", "Ge", "Ge", "Ge", "Ge", "Ge", "Ge", "Ge", "Ge", "Ge", "Ge", "Ge", "Ge", "Ge", "Ge", "Ge", "Ge", "Ge", "Ge", "Ge", "Ge", "Ge", "Ge", "Ge", "Ge", "Ge", "Ge", "Ge", "Ge", "Ge", "Ge", "Rh", "Ge", "Ge", "Rh", "Rh", "Ti", "Ti", "Rh", "Rh", "Rh", "Rh", "Ti", "Ti", "Rh", "Rh", "Ti", "Ti", "Rh", "Rh", "Rh", "Rh", "Ti", "Ti", "Rh", "Rh", "Rh", "Rh", "Ti", "Ti", "Rh", "Rh", "Ti", "Ti", "Rh", "Rh", "Rh", "Rh", "Ti", "Ti", "Rh", "Rh", "Rh", "Rh"], "cartesian_positions_angstrom": [[-0.004, 3.59, -15.376], [0.008, 9.264, -15.376], [-0.025, 6.65, -14.908], [0.031, 0.978, -14.91], [-2.007, 5.569, -13.924], [2.01, 5.603, -13.884], [2.01, 8.353, -13.999], [-2.003, 8.437, -13.87], [0.003, 10.139, -12.766], [0.007, 4.468, -12.771], [0.23, 1.677, -12.224], [-0.237, 7.354, -12.235], [-2.003, 3.145, -11.689], [2.009, 3.751, -11.54], [-1.998, 5.503, -11.268], [0.234, 5.358, -10.308], [3.79, 5.353, -10.309], [2.014, 7.1, -10.0], [-2.044, 7.537, -10.095], [0.019, 4.271, -8.056], [-0.008, 9.945, -8.057], [-2.0, 2.845, -8.006], [2.012, 2.871, -7.93], [-2.007, 7.095, -6.02], [2.007, 7.095, -6.02], [-4.013, 5.676, -6.02], [0.0, 5.676, -6.02], [0.0, 9.932, -4.013], [0.0, 4.257, -4.013], [-2.007, 8.514, -4.013], [-2.007, 2.838, -4.013], [-2.007, 7.095, -2.007], [2.007, 7.095, -2.007], [-4.013, 5.676, -2.007], [0.0, 5.676, -2.007], [0.0, 9.932, 0.0], [0.0, 4.257, 0.0], [-2.007, 8.514, 0.0], [-2.007, 2.838, 0.0], [-2.007, 7.095, 2.007], [2.007, 7.095, 2.007], [-4.013, 5.676, 2.007], [0.0, 5.676, 2.007], [0.0, 9.932, 4.013], [0.0, 4.257, 4.013], [-2.007, 8.514, 4.013], [-2.007, 2.838, 4.013], [-2.007, 7.095, 6.02], [2.007, 7.095, 6.02], [-4.013, 5.676, 6.02], [0.0, 5.676, 6.02], [0.002, 9.844, 7.931], [-1.95, 2.841, 8.009], [1.957, 2.834, 8.014], [0.005, 4.425, 8.233], [0.002, 11.369, 9.831], [1.949, 7.048, 10.012], [-1.934, 7.041, 10.022], [0.007, 5.591, 10.389], [-0.018, 9.386, 11.309], [-0.026, 3.36, 11.246], [1.938, 8.291, 12.137], [-1.982, 8.301, 12.132], [2.004, 5.467, 12.428], [-2.04, 5.461, 12.421], [-0.017, 1.134, 13.515], [-0.022, 6.691, 13.363], [-0.018, 9.591, 13.742], [-0.02, 3.965, 13.661], [2.029, 8.1, 14.707], [-2.064, 8.1, 14.705], [1.979, 5.454, 15.021], [-2.016, 5.455, 15.02], [-0.017, 10.05, 16.205], [-0.019, 4.378, 16.182], [-0.019, 7.258, 16.088], [-0.018, 1.474, 16.222], [-2.017, 3.3, 17.267], [1.981, 3.302, 17.267], [-1.989, 6.34, 17.628], [1.954, 6.339, 17.628], [-0.017, 10.627, 18.616], [-0.018, 4.932, 18.606], [-0.018, 7.757, 18.849], [-0.017, 2.124, 18.9], [-2.052, 3.494, 19.852], [2.018, 3.494, 19.852], [-2.018, 6.119, 20.216], [1.983, 6.12, 20.215], [-0.017, 7.204, 21.302], [-0.017, 1.53, 21.293], [-0.017, 10.09, 21.376], [-0.017, 4.353, 21.32], [1.979, 8.265, 22.409], [-2.013, 8.264, 22.408], [-1.991, 5.234, 22.804], [1.957, 5.234, 22.803], [-0.018, 0.86, 23.713], [-0.016, 6.598, 23.781], [-0.016, 9.421, 24.112], [-0.017, 3.708, 24.05]]}}, {"contact_face": "(110)", "contact_strains_percent": [-2.3, -3.1], "area_angstrom2": 91.1, "formula": "Ge104Rh60Ti32", "electron_barrier_eV": 0.44, "hole_barrier_eV": 0.21, "interface_energy_J_per_m2": 0.64, "k_mesh": [4, 2, 1], "largest_force_eV_per_angstrom": 0.071, "relaxation_settled": true, "thickest_mixed_layer_angstrom": 0.0, "contact_atoms": 92, "contact_atoms_over_3.6_angstrom_from_the_semiconductors": 52, "structure_from_the_learned_potential": {"lattice_angstrom": [[8.027, 0.0, 0.0], [0.0, 11.351, 0.0], [2.001, 2.24, 40.223]], "species": ["Rh", "Rh", "Rh", "Rh", "Ti", "Ti", "Rh", "Rh", "Ti", "Ti", "Rh", "Rh", "Rh", "Rh", "Rh", "Ti", "Ti", "Rh", "Rh", "Rh", "Rh", "Rh", "Ge", "Ge", "Ge", "Ge", "Ge", "Ge", "Ge", "Ge", "Ge", "Ge", "Ge", "Ge", "Ge", "Ge", "Ge", "Ge", "Ge", "Ge", "Ge", "Ge", "Ge", "Ge", "Ge", "Ge", "Ge", "Ge", "Ge", "Ge", "Ge", "Ge", "Ge", "Ge", "Ge", "Ge", "Ge", "Ge", "Ge", "Ge", "Ge", "Ge", "Ge", "Ge", "Ge", "Ge", "Ge", "Ge", "Ge", "Ge", "Ge", "Ge", "Ge", "Ge", "Ge", "Ge", "Ge", "Ge", "Ge", "Ge", "Ge", "Ge", "Ge", "Ge", "Ge", "Ge", "Ge", "Ge", "Ge", "Ge", "Ge", "Ge", "Ge", "Ge", "Ge", "Ge", "Ge", "Ge", "Ge", "Ge", "Ge", "Ge", "Ge", "Ge", "Ge", "Ge", "Ge", "Ge", "Ge", "Ge", "Ge", "Ge", "Ge", "Ge", "Ge", "Ge", "Ge", "Ge", "Ge", "Ge", "Ge", "Ge", "Ge", "Ge", "Ge", "Ge", "Rh", "Rh", "Rh", "Rh", "Rh", "Ti", "Ti", "Rh", "Rh", "Rh", "Rh", "Rh", "Ti", "Ti", "Rh", "Rh", "Ti", "Ti", "Rh", "Rh", "Rh", "Rh", "Ti", "Ti", "Rh", "Rh", "Rh", "Rh", "Ti", "Ti", "Ti", "Ti", "Rh", "Rh", "Rh", "Rh", "Ti", "Ti", "Rh", "Rh", "Rh", "Rh", "Ti", "Ti", "Rh", "Rh", "Rh", "Rh", "Ti", "Ti", "Rh", "Rh", "Rh", "Rh", "Ti", "Ti", "Rh", "Rh", "Rh", "Rh", "Ti", "Ti", "Ti", "Ti", "Rh", "Rh", "Rh", "Rh", "Ti", "Ti"], "cartesian_positions_angstrom": [[4.042, 5.909, -16.217], [8.002, 5.909, -16.216], [2.011, 10.239, -15.892], [6.024, 10.178, -15.886], [4.053, 0.27, -15.259], [7.992, 0.271, -15.258], [2.009, 1.789, -15.25], [6.023, 1.972, -15.22], [0.114, 3.601, -15.206], [3.899, 3.602, -15.204], [2.009, 7.602, -15.2], [6.022, 7.542, -15.035], [6.02, 4.961, -14.365], [8.016, 9.203, -13.947], [4.032, 9.204, -13.947], [3.794, 6.501, -13.883], [0.222, 6.499, -13.883], [2.01, 4.0, -13.415], [6.023, 11.203, -13.341], [2.009, 11.131, -13.31], [0.016, 1.889, -13.221], [4.004, 1.889, -13.22], [2.01, 8.502, -12.729], [6.024, 8.473, -12.705], [7.645, 4.283, -12.522], [4.401, 4.282, -12.52], [4.024, 10.877, -12.043], [8.022, 10.876, -12.042], [2.01, 1.985, -11.935], [6.024, 2.016, -11.935], [2.009, 7.112, -10.478], [7.961, 5.67, -10.39], [4.083, 5.672, -10.391], [6.023, 7.247, -10.385], [4.018, 11.345, -9.669], [0.005, 11.345, -9.668], [2.011, 1.368, -9.63], [6.025, 1.357, -9.629], [2.009, 8.331, -8.173], [8.018, 4.408, -8.148], [4.019, 4.409, -8.148], [6.022, 8.399, -8.123], [6.019, 3.005, -7.911], [2.006, 3.017, -7.912], [3.997, 9.748, -7.907], [0.022, 9.748, -7.906], [6.02, 7.095, -6.02], [6.02, 1.419, -6.02], [2.007, 7.095, -6.02], [2.007, 1.419, -6.02], [0.0, 0.0, -6.02], [0.0, 5.676, -6.02], [4.013, 0.0, -6.02], [4.013, 5.676, -6.02], [0.0, 9.932, -4.013], [0.0, 4.257, -4.013], [4.013, 9.932, -4.013], [4.013, 4.257, -4.013], [2.007, 2.838, -4.013], [2.007, 8.514, -4.013], [6.02, 2.838, -4.013], [6.02, 8.514, -4.013], [2.007, 1.419, -2.007], [2.007, 7.095, -2.007], [6.02, 1.419, -2.007], [6.02, 7.095, -2.007], [4.013, 5.676, -2.007], [4.013, 0.0, -2.007], [0.0, 5.676, -2.007], [0.0, 0.0, -2.007], [4.013, 4.257, 0.0], [4.013, 9.932, 0.0], [0.0, 4.257, 0.0], [0.0, 9.932, 0.0], [6.02, 8.514, 0.0], [6.02, 2.838, 0.0], [2.007, 8.514, 0.0], [2.007, 2.838, 0.0], [6.02, 7.095, 2.007], [6.02, 1.419, 2.007], [2.007, 7.095, 2.007], [2.007, 1.419, 2.007], [0.0, 0.0, 2.007], [0.0, 5.676, 2.007], [4.013, 0.0, 2.007], [4.013, 5.676, 2.007], [0.0, 9.932, 4.013], [0.0, 4.257, 4.013], [4.013, 9.932, 4.013], [4.013, 4.257, 4.013], [2.007, 2.838, 4.013], [2.007, 8.514, 4.013], [6.02, 2.838, 4.013], [6.02, 8.514, 4.013], [2.007, 1.419, 6.02], [2.007, 7.095, 6.02], [6.02, 1.419, 6.02], [6.02, 7.095, 6.02], [4.013, 5.676, 6.02], [4.013, 0.0, 6.02], [0.0, 5.676, 6.02], [0.0, 0.0, 6.02], [4.014, 9.755, 7.914], [2.022, 3.022, 7.909], [8.026, 9.766, 7.913], [5.998, 3.022, 7.909], [8.023, 4.375, 8.127], [6.026, 8.363, 8.151], [2.0, 8.363, 8.151], [4.01, 4.441, 8.175], [0.003, 0.061, 9.634], [4.017, 0.05, 9.636], [2.01, 1.424, 9.675], [6.023, 1.424, 9.675], [-0.001, 5.522, 10.396], [6.086, 7.096, 10.394], [1.937, 7.097, 10.395], [4.012, 5.658, 10.486], [0.0, 10.75, 11.94], [4.012, 10.78, 11.943], [1.998, 1.881, 12.051], [6.026, 1.88, 12.052], [6.4, 8.482, 12.528], [1.62, 8.483, 12.53], [8.023, 4.288, 12.714], [4.01, 4.26, 12.733], [6.008, 10.873, 13.227], [2.017, 10.874, 13.229], [4.012, 1.635, 13.322], [-0.001, 1.563, 13.352], [4.013, 8.762, 13.427], [2.22, 6.262, 13.894], [5.79, 6.266, 13.896], [1.989, 3.564, 13.957], [6.03, 3.564, 13.958], [8.02, 7.809, 14.377], [8.024, 5.223, 15.049], [4.009, 5.162, 15.21], [5.898, 9.165, 15.217], [2.121, 9.163, 15.219], [8.023, 10.793, 15.234], [4.01, 10.975, 15.262], [6.054, 1.142, 15.269], [1.963, 1.141, 15.269], [8.022, 2.586, 15.901], [4.007, 2.524, 15.909], [1.976, 6.856, 16.23], [6.043, 6.856, 16.232], [1.967, 4.218, 16.611], [6.051, 4.219, 16.611], [8.022, 8.726, 17.027], [4.008, 8.741, 17.011], [2.005, 10.618, 17.324], [6.016, 10.617, 17.325], [8.022, 6.314, 17.653], [4.008, 6.332, 17.655], [8.022, 0.633, 17.632], [4.009, 0.651, 17.655], [1.992, 2.039, 17.994], [6.027, 2.039, 17.994], [8.022, 3.928, 18.279], [4.009, 3.931, 18.244], [1.996, 8.43, 18.689], [6.02, 8.429, 18.69], [2.001, 5.79, 19.056], [6.018, 5.791, 19.055], [8.023, 10.153, 19.378], [4.009, 10.153, 19.388], [2.004, 0.185, 20.077], [6.015, 0.185, 20.077], [8.023, 1.828, 20.119], [4.01, 1.828, 20.119], [8.023, 7.502, 20.12], [4.01, 7.501, 20.119], [2.004, 3.469, 20.158], [6.016, 3.469, 20.158], [8.023, 4.851, 20.86], [4.01, 4.85, 20.85], [2.001, 9.214, 21.183], [6.02, 9.214, 21.184], [1.999, 6.574, 21.545], [6.021, 6.575, 21.545], [8.024, 11.077, 21.96], [4.01, 11.075, 21.995], [1.995, 1.614, 22.245], [6.029, 1.614, 22.245], [8.023, 8.688, 22.58], [4.009, 8.67, 22.576], [8.024, 3.022, 22.606], [4.011, 3.002, 22.584], [2.006, 4.386, 22.916], [6.016, 4.387, 22.916], [8.023, 6.278, 23.213], [4.009, 6.264, 23.231], [1.969, 10.786, 23.622], [6.052, 10.786, 23.621]]}, "structure_relaxed_in_r2scan": {"lattice_angstrom": [[8.027, 0.0, 0.0], [0.0, 11.351, 0.0], [2.008, 2.162, 40.178]], "species": ["Rh", "Rh", "Rh", "Rh", "Ti", "Ti", "Rh", "Rh", "Ti", "Ti", "Rh", "Rh", "Rh", "Rh", "Rh", "Ti", "Ti", "Rh", "Rh", "Rh", "Rh", "Rh", "Ge", "Ge", "Ge", "Ge", "Ge", "Ge", "Ge", "Ge", "Ge", "Ge", "Ge", "Ge", "Ge", "Ge", "Ge", "Ge", "Ge", "Ge", "Ge", "Ge", "Ge", "Ge", "Ge", "Ge", "Ge", "Ge", "Ge", "Ge", "Ge", "Ge", "Ge", "Ge", "Ge", "Ge", "Ge", "Ge", "Ge", "Ge", "Ge", "Ge", "Ge", "Ge", "Ge", "Ge", "Ge", "Ge", "Ge", "Ge", "Ge", "Ge", "Ge", "Ge", "Ge", "Ge", "Ge", "Ge", "Ge", "Ge", "Ge", "Ge", "Ge", "Ge", "Ge", "Ge", "Ge", "Ge", "Ge", "Ge", "Ge", "Ge", "Ge", "Ge", "Ge", "Ge", "Ge", "Ge", "Ge", "Ge", "Ge", "Ge", "Ge", "Ge", "Ge", "Ge", "Ge", "Ge", "Ge", "Ge", "Ge", "Ge", "Ge", "Ge", "Ge", "Ge", "Ge", "Ge", "Ge", "Ge", "Ge", "Ge", "Ge", "Ge", "Ge", "Ge", "Rh", "Rh", "Rh", "Rh", "Rh", "Ti", "Ti", "Rh", "Rh", "Rh", "Rh", "Rh", "Ti", "Ti", "Rh", "Rh", "Ti", "Ti", "Rh", "Rh", "Rh", "Rh", "Ti", "Ti", "Rh", "Rh", "Rh", "Rh", "Ti", "Ti", "Ti", "Ti", "Rh", "Rh", "Rh", "Rh", "Ti", "Ti", "Rh", "Rh", "Rh", "Rh", "Ti", "Ti", "Rh", "Rh", "Rh", "Rh", "Ti", "Ti", "Rh", "Rh", "Rh", "Rh", "Ti", "Ti", "Rh", "Rh", "Rh", "Rh", "Ti", "Ti", "Ti", "Ti", "Rh", "Rh", "Rh", "Rh", "Ti", "Ti"], "cartesian_positions_angstrom": [[4.041, 5.943, -16.158], [7.995, 5.944, -16.158], [2.005, 10.161, -15.923], [6.019, 10.151, -15.916], [4.021, 0.253, -15.269], [8.016, 0.254, -15.27], [2.006, 1.832, -15.239], [6.018, 1.942, -15.233], [0.059, 3.638, -15.156], [3.951, 3.638, -15.157], [2.004, 7.591, -15.137], [6.018, 7.59, -15.074], [6.019, 5.054, -14.302], [8.024, 9.211, -13.995], [4.013, 9.211, -13.995], [3.745, 6.457, -13.807], [0.262, 6.46, -13.809], [2.006, 4.0, -13.408], [6.019, 11.196, -13.394], [2.005, 11.136, -13.351], [0.009, 1.846, -13.268], [4.002, 1.847, -13.268], [2.005, 8.577, -12.699], [6.018, 8.512, -12.736], [7.58, 4.229, -12.471], [4.46, 4.23, -12.47], [4.028, 10.892, -12.086], [8.009, 10.891, -12.086], [2.006, 2.022, -11.964], [6.019, 2.114, -11.93], [2.006, 7.132, -10.464], [7.951, 5.681, -10.364], [4.088, 5.681, -10.364], [6.02, 7.271, -10.385], [4.015, 11.32, -9.7], [-0.004, 11.32, -9.7], [2.006, 1.354, -9.666], [6.019, 1.338, -9.661], [2.006, 8.34, -8.152], [8.018, 4.398, -8.135], [4.021, 4.398, -8.135], [6.02, 8.405, -8.112], [6.02, 2.982, -7.933], [2.006, 2.998, -7.936], [3.996, 9.755, -7.91], [0.017, 9.755, -7.91], [6.02, 7.095, -6.02], [6.02, 1.419, -6.02], [2.007, 7.095, -6.02], [2.007, 1.419, -6.02], [0.0, 0.0, -6.02], [0.0, 5.676, -6.02], [4.013, 0.0, -6.02], [4.013, 5.676, -6.02], [0.0, 9.932, -4.013], [0.0, 4.257, -4.013], [4.013, 9.932, -4.013], [4.013, 4.257, -4.013], [2.007, 2.838, -4.013], [2.007, 8.514, -4.013], [6.02, 2.838, -4.013], [6.02, 8.514, -4.013], [2.007, 1.419, -2.007], [2.007, 7.095, -2.007], [6.02, 1.419, -2.007], [6.02, 7.095, -2.007], [4.013, 5.676, -2.007], [4.013, 0.0, -2.007], [0.0, 5.676, -2.007], [0.0, 0.0, -2.007], [4.013, 4.257, 0.0], [4.013, 9.932, 0.0], [0.0, 4.257, 0.0], [0.0, 9.932, 0.0], [6.02, 8.514, 0.0], [6.02, 2.838, 0.0], [2.007, 8.514, 0.0], [2.007, 2.838, 0.0], [6.02, 7.095, 2.007], [6.02, 1.419, 2.007], [2.007, 7.095, 2.007], [2.007, 1.419, 2.007], [0.0, 0.0, 2.007], [0.0, 5.676, 2.007], [4.013, 0.0, 2.007], [4.013, 5.676, 2.007], [0.0, 9.932, 4.013], [0.0, 4.257, 4.013], [4.013, 9.932, 4.013], [4.013, 4.257, 4.013], [2.007, 2.838, 4.013], [2.007, 8.514, 4.013], [6.02, 2.838, 4.013], [6.02, 8.514, 4.013], [2.007, 1.419, 6.02], [2.007, 7.095, 6.02], [6.02, 1.419, 6.02], [6.02, 7.095, 6.02], [4.013, 5.676, 6.02], [4.013, 0.0, 6.02], [0.0, 5.676, 6.02], [0.0, 0.0, 6.02], [4.014, 9.778, 7.943], [2.024, 3.016, 7.914], [8.027, 9.794, 7.94], [6.003, 3.016, 7.914], [8.027, 4.368, 8.116], [6.028, 8.375, 8.137], [1.998, 8.375, 8.137], [4.013, 4.433, 8.156], [0.0, 0.087, 9.672], [4.014, 0.07, 9.677], [2.005, 1.457, 9.711], [6.023, 1.458, 9.711], [0.0, 5.509, 10.392], [6.096, 7.101, 10.373], [1.932, 7.1, 10.373], [4.014, 5.648, 10.468], [0.0, 10.674, 11.945], [4.014, 10.766, 11.979], [1.991, 1.897, 12.098], [6.036, 1.897, 12.098], [6.464, 8.558, 12.484], [1.565, 8.557, 12.486], [8.027, 4.275, 12.751], [4.014, 4.214, 12.713], [6.01, 10.944, 13.284], [2.017, 10.943, 13.284], [4.013, 1.655, 13.365], [0.0, 1.596, 13.407], [4.015, 8.792, 13.428], [2.269, 6.331, 13.826], [5.755, 6.333, 13.826], [2.007, 3.58, 14.011], [6.021, 3.58, 14.01], [8.026, 7.74, 14.318], [8.027, 5.204, 15.089], [4.014, 5.203, 15.153], [5.961, 9.158, 15.175], [2.066, 9.158, 15.175], [8.027, 10.855, 15.252], [4.013, 10.962, 15.257], [6.029, 1.189, 15.286], [1.998, 1.189, 15.286], [8.026, 2.643, 15.931], [4.013, 2.634, 15.94], [1.977, 6.852, 16.176], [6.05, 6.852, 16.176], [1.964, 4.259, 16.646], [6.063, 4.258, 16.645], [8.027, 8.701, 16.964], [4.013, 8.7, 16.892], [2.021, 10.592, 17.299], [6.006, 10.592, 17.299], [8.027, 6.335, 17.656], [4.013, 6.324, 17.639], [8.027, 0.642, 17.602], [4.013, 0.684, 17.626], [1.998, 2.078, 17.994], [6.028, 2.077, 17.994], [8.026, 3.954, 18.325], [4.013, 3.967, 18.31], [2.01, 8.41, 18.62], [6.017, 8.41, 18.62], [2.007, 5.801, 19.08], [6.019, 5.801, 19.08], [8.027, 10.094, 19.306], [4.013, 10.09, 19.304], [2.006, 0.146, 20.018], [6.02, 0.146, 20.018], [8.026, 1.807, 20.099], [4.013, 1.806, 20.099], [8.026, 7.481, 20.098], [4.013, 7.482, 20.098], [2.007, 3.466, 20.18], [6.019, 3.466, 20.18], [8.026, 4.869, 20.89], [4.013, 4.874, 20.892], [2.007, 9.162, 21.117], [6.02, 9.162, 21.117], [2.01, 6.552, 21.577], [6.017, 6.552, 21.577], [8.027, 11.007, 21.87], [4.013, 10.995, 21.885], [1.997, 1.533, 22.204], [6.029, 1.533, 22.204], [8.026, 8.626, 22.54], [4.013, 8.636, 22.556], [8.026, 2.97, 22.596], [4.013, 2.926, 22.57], [2.021, 4.37, 22.897], [6.005, 4.37, 22.897], [8.027, 6.259, 23.234], [4.013, 6.26, 23.307], [1.963, 10.701, 23.55], [6.063, 10.7, 23.549]]}}], "notes_on_the_results": {"notes": ["at electron barriers under 0.28 eV the Fermi level is inside r²SCAN's own conduction band, whose electrons may hold the barrier up", "at hole barriers under 0.02 eV the Fermi level is inside r²SCAN's own valence band, whose holes may hold the barrier up", "in 2 of its 4 cells the two crystals have mixed, so the interface isn't abrupt: the barrier there is that of the mixed layer found, and not of the contact's own crystal and face, and the interface energy includes the heat of that reaction, as far as this thin cell and short search let it go", "the search could add or remove atoms at the chemical potentials given, as if from a reservoir, and the interface energy includes what that gained; had the two crystals been their only source, with pure elements left over, the same cells would give 0.82 J/m², or less if those elements reacted in turn"]}, "run_times": ["structure search with the learned potential PET-MAD, 4 runs (101 to 196 atoms): 382 to 945 s each on 16 vCPUs (AMD EPYC, Intel Xeon).", "r²SCAN relaxation in our DFT code, 2 runs (192 to 196 atoms): 425 to 619 s each on 60 vCPUs (AMD EPYC).", "r²SCAN single point in our DFT code (192 atoms): 569 s on 60 vCPUs (Intel Xeon).", "r²SCAN relaxation in our DFT code, 2 runs (101 to 137 atoms): 214 to 294 s each on 16 vCPUs (Intel Xeon).", "r²SCAN single point in our DFT code, 2 runs (101 to 137 atoms): 95 to 543 s each on 16 vCPUs (AMD EPYC, Intel Xeon).", "r²SCAN single point in our DFT code (196 atoms): 215 s on 60 vCPUs (AMD EPYC)."]}